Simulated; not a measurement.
{"formula": "Sr2CoB10", "space_group": "Pbam", "property": "Bader charges", "method": {"name": "r²SCAN, with Bader's analysis of the density", "program": "our DFT code", "known_error": "In our tests on over 100 crystals, our DFT code's and VASP's mean charges of an element differed by 0.01 e in the median, and by about 0.3 e at most, in perchlorates, where our DFT code's match a calculation with all the electrons."}, "notes": ["A Bader charge is not an oxidation state: in a salt it's usually smaller, and in an alloy it also counts how the atoms share the space.", "Our own script averages the atoms' charges, and gives any maximum of the density on a bond between two like atoms of a non-metal or metalloid to those atoms.", "Electrons between the atoms, as in an electride, count as an atom's unless the density has a maximum there.", "The remaining notes are on the crystal's structure and ground state.", "r²SCAN puts the magnetic metals Cr, Fe and Co too low in energy beside many of their compounds, so one that has been made can seem unstable, most of all where that element is among its competing phases.", "r²SCAN can give a metal moments that are too large, or that the real one lacks, and can choose the wrong order."], "values": {"mean_charges_e": {"Sr": 1.47, "Co": 0.21, "B": -0.31}, "mean_basin_volumes_Å3": {"Sr": 15.7, "Co": 11.4, "B": 9.4}}, "structure": {"cell": {"a": 5.692, "b": 11.311, "c": 4.253}, "sites": [["Sr", "4g", 0.1884, 0.3623, 0], ["Co", "2b", 0, 0, 0.5], ["B", "4h", 0.0283, 0.1858, 0.5], ["B", "4h", 0.1302, 0.5416, 0.5], ["B", "4h", 0.1659, 0.697, 0.5], ["B", "8i", 0.1951, 0.1116, 0.2045]], "relaxed_in": "r²SCAN", "starting_structure": "a calculated one from the Alexandria database"}, "ground_state": {"method": "r²SCAN", "program": "our DFT code", "energy_above_hull_meV_per_atom": 64, "magnetic_order": "antiferromagnetic"}, "run_times": {"this_property": ["Our DFT code, r²SCAN single point with Bader charges (52 atoms, 144 k-points, spin-polarised): 76 s on 16 vCPUs (AMD EPYC)."]}}